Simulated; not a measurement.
{"formula": "BaLaAuTe3", "space_group": "P2_1/m", "property": "spin–orbit splittings at the band edges", "method": {"name": "r²SCAN with spin–orbit coupling", "program": "dft", "known_error": "In our tests on 11 semiconductors with no atom heavier than tellurium, r²SCAN's split-off energies were typically 5% under the measured ones (in Carrier and Wei, arXiv:cond-mat/0403409), while its gaps are usually too narrow, and its spin splittings have had only one test against measurement (Sakano et al., arXiv:1205.3005)."}, "notes": ["The bands, and so the gap, were made self-consistent with spin–orbit coupling, with no atom moved.", "The crystal has an inversion, which with time reversal keeps every level twofold, so no band's spins are split.", "Coordinates of k are in the reciprocal axes of the conventional cell.", "The remaining notes are on the crystal's structure and ground state.", "Without spin–orbit coupling, a narrow gap in r²SCAN+rVV10 of a compound of Sb, Te, Hg or Tl can be too wide as well as too narrow."], "caution": "Some of these results are doubtful; see the notes after them.", "values": {"r²SCAN_gap_without_the_coupling_eV": 0.75, "r²SCAN_gap_with_the_coupling_eV": 0.67, "valence_top_at": "Γ", "conduction_bottom_at": "zone-boundary point k = (0, 0, 0.5)", "valence_spin_splitting_meV": 0, "valence_spin_splitting_coefficient_α_eV_Å": 0, "conduction_spin_splitting_meV": 0, "conduction_spin_splitting_coefficient_α_eV_Å": 0}, "structure": {"cell": {"a": 9.406, "b": 4.562, "c": 10.108, "beta": 103.81}, "sites": [["Ba", "2e", 0.1906, 0.25, 0.2484], ["La", "2e", 0.6793, 0.25, 0.1658], ["Au", "2e", 0.0938, 0.25, 0.5907], ["Te", "2e", 0.0919, 0.25, 0.8678], ["Te", "2e", 0.5628, 0.25, 0.8342], ["Te", "2e", 0.7664, 0.25, 0.4853]], "relaxed_in": "r²SCAN+rVV10", "starting_structure": "a calculated one from the Alexandria database"}, "ground_state": {"method": "r²SCAN+rVV10", "program": "dft", "energy_above_hull_meV_per_atom": 41, "magnetic_order": "none"}, "notes_on_the_results": {"notes": ["Without the coupling, the valence edge at Γ has three levels within 646 meV. With it, the second pair of levels there lies 367 meV lower than the first, and the third 758 meV lower. The closest fit to one threefold level has a split-off energy of 360 meV. That doesn't count as a value, since levels so far apart may be unrelated, and fit by chance.", "Without the coupling, the conduction edge isn't a threefold level that lies clear of the other bands, so it gets no split-off energy.", "The remaining notes are on the crystal's structure and ground state.", "The crystal lies 41 meV per atom above another structure of this formula, one from OQMD in space group Pnma."]}, "run_times": {"this_property": ["r²SCAN single point, 2 runs (12 atoms): 19 s (30 k-points) and 60 s (90 k-points) on 4 vCPUs (Intel Xeon).", "r²SCAN single point with band energies, 2 runs (12 atoms, 60 k-points): 11 s (bands at 24 k-points) and 22 s (bands at 125 k-points) on 16 vCPUs (Intel Xeon).", "r²SCAN single point with band energies (12 atoms, 60 k-points, bands at 11 k-points): 36 s on 4 vCPUs (Intel Xeon).", "r²SCAN+SOC single point with band energies (12 atoms, 36 k-points, with a search for the band edges over many further k-points): 31 s on 16 vCPUs (Intel Xeon).", "Together these used 25 vCPU-minutes."]}}